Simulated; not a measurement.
{"material": "P-6m2 WC(11-20) on P2₁/c MoO₂(100)", "family": "joints between two conductors", "design": {"substrate": "MoO2", "film": "WC", "fit": 1}, "method": "One abrupt interface between two stoichiometric slabs in vacuum, at 0 K, with the film strained to the substrate. Indices are on the axes of each space group's standard setting. Each crystal was relaxed beforehand in r²SCAN+rVV10 in VASP. The learned potential PET-MAD ranked its faces and endings, and with D3 chose the arrangement, and but for magnetic metals and some other magnets set the film's thinning and inner displacements and each slab's far face, which DFT holds as they are. r²SCAN+rVV10 in our DFT code (PAW, 480 eV, dipole correction) relaxed up to 6 Å on each side of the interface, and the same atoms of each slab alone, for up to three pairs of endings. The values are those of the pair with the highest work of separation less the cost of its two cuts, which is the potential's less what the bare slabs gain in DFT.", "check_against_measurements": {"summary": "The works were compared with published values for 30 pairs. The 6 pairs of solid elements, whose values rest on estimated surface energies, were 0.27 J/m² off (root mean square), but the 24 of a metal on a carbide, nitride or boride, mostly measured as liquid drops and then raised by 28% (the median by which the solid metals' calculated surface energies exceed their liquids' measured surface tensions), were 1.3 J/m² too high on average, and their differences hardly beat predicting none (1.15 against 1.26 J/m²). The work functions of 41 faces, nearly all of elements, were 0.31 eV off, and 0.11 eV too low on average. Works between other compounds, and the distance, are unchecked. About a fifth of the library was added after this comparison: most of its magnets, ordered alloys and semimetals, every crystal of over 24 atoms, and those with Pr, Nd or a noble gas.", "properties": {"work of separation": {"bar": "missed, with an error in a change of 1.18 J/m², against a bar of 0.45 and 1.44 for predicting no change", "least_change_taken_as_resolved": "1.45 J/m²"}, "contact potential": {"bar": "missed, with an error in a change of 0.41 eV, against a bar of 0.30 and 0.82 for predicting no change", "least_change_taken_as_resolved": "0.45 eV"}}}, "warnings": ["MoO₂ is taken to have no magnetic order, and so has no spin here, whether or not r²SCAN would give it a moment.", "Nothing tests how far the two crystals would react in time, or whether this interface could be grown. Other faces, endings or oxygen contents can give very different values."], "substrate": {"formula": "MoO2", "space_group": "P2_1/c", "lattice_lengths_A": [5.534, 4.865, 5.636], "face": "(100)", "cells_in_the_ending": 1, "outer_planes_before_relaxing": "O₂, Mo₂ at 0.8 Å, O₂ at 1.3 Å, O₂ at 2.4 Å", "on_the_relaxed_bare_face": "each element's outermost atom lies at a depth of 0.0 Å for O and 0.8 Å for Mo", "bare_work_function_eV": 4.32}, "film": {"formula": "WC", "space_group": "P-6m2", "lattice_lengths_A": [2.905, 2.905, 2.833], "face": "(11-20)", "cells_in_the_ending": 1, "outer_planes_before_relaxing": "WC, WC at 1.5 Å, WC at 2.9 Å", "on_the_relaxed_bare_face": "each element's outermost atom lies at a depth of 0.0 Å for W and 0.0 Å for C", "note": "The lattice lengths are the unstrained crystal's, and the bare levels the strained film's.", "bare_work_function_eV": 4.69}, "fit": "2 cells of WC(11-20) on 1 of MoO₂(100), with [1-100] along [010], in 27.4 Å² and 68 atoms; the film is strained by −0.5% and −3.3% in the plane and +1.1% along its normal", "values": {"work_of_separation_J_per_m2": 3.11, "shortest_distance_across_A": 1.96, "contact_potential_eV": 0.37}, "standard_errors": {}, "definitions": {"work_of_separation_J_per_m2": "The energy to part the interface into two relaxed slabs, with the film still strained.", "shortest_distance_across_A": "The shortest distance between an atom of the substrate and one of the film.", "contact_potential_eV": "The film's work function less the substrate's, on the bare faces that join."}, "search": ["the learned potential PET-MAD, with D3's dispersion, relaxed 32 placings, and has a work of separation of 3.32 J/m² for this one", "MoO₂ ends, before relaxing and in one cell of its face, in O₂, Mo₂ at 0.8 Å, O₂ at 1.3 Å, O₂ at 2.4 Å", "WC ends, before relaxing and in one cell of its face, in WC, WC at 1.5 Å, WC at 2.9 Å"], "other_endings": [], "bonding": "shortest distance across 1.96 Å (W–O, the film's atom first); contacts within 1.17 times their covalent radii and 0.7 Å of both atoms' shortest: W–O 7.3 per nm² at 1.96–1.98 Å, C–Mo 3.6 per nm² at 2.62 Å", "structure": {"cell_A": [[4.865, 0.0, 0.0], [0.0, 5.636, 0.0], [0.0, 0.0, 38.4]], "symbols": "O O Mo Mo O O O O Mo Mo O O O O Mo Mo O O O O Mo Mo O O O O Mo Mo O O O O Mo Mo O O W C W C W C W C W C W C W C W C W C W C W C W C W C W C W C W C", "substrate_atoms": 36, "positions_from_the_learned_potential_A": [[1.11, 2.23, 6.67], [1.33, 5.05, 6.67], [0.16, 0.65, 7.41], [2.28, 3.47, 7.41], [3.52, 1.95, 7.88], [3.77, 4.76, 7.88], [1.36, 3.89, 9.03], [1.08, 1.07, 9.03], [4.79, 5.14, 9.58], [2.51, 2.32, 9.59], [3.89, 3.47, 10.34], [3.41, 0.66, 10.34], [0.96, 5.1, 11.38], [1.47, 2.28, 11.38], [0.04, 3.41, 12.17], [2.39, 0.6, 12.17], [3.5, 4.67, 12.73], [3.8, 1.85, 12.73], [1.37, 1.04, 13.81], [1.07, 3.85, 13.81], [4.83, 2.29, 14.37], [2.47, 5.11, 14.37], [3.89, 0.61, 15.16], [3.41, 3.43, 15.16], [0.99, 2.23, 16.18], [1.45, 5.04, 16.18], [0.03, 0.56, 16.96], [2.4, 3.37, 16.95], [3.53, 1.87, 17.56], [3.77, 4.66, 17.54], [1.31, 3.74, 18.56], [1.1, 0.93, 18.59], [0.02, 5.01, 19.15], [2.39, 2.2, 19.22], [3.72, 3.59, 19.9], [3.54, 0.66, 19.87], [0.31, 3.54, 31.73], [3.72, 4.95, 31.68], [2.82, 3.54, 30.38], [1.18, 4.95, 30.36], [0.38, 3.54, 28.87], [3.61, 4.95, 28.87], [2.81, 3.54, 27.41], [1.18, 4.95, 27.41], [0.38, 3.54, 25.93], [3.61, 4.95, 25.94], [2.81, 3.54, 24.48], [1.17, 4.95, 24.45], [0.38, 3.54, 22.97], [3.62, 4.95, 23.01], [2.76, 3.53, 21.59], [1.18, 4.95, 21.51], [0.31, 0.72, 31.73], [3.72, 2.13, 31.68], [2.82, 0.72, 30.38], [1.18, 2.13, 30.36], [0.38, 0.72, 28.87], [3.61, 2.13, 28.87], [2.81, 0.72, 27.41], [1.18, 2.13, 27.41], [0.38, 0.72, 25.93], [3.61, 2.13, 25.94], [2.81, 0.72, 24.49], [1.17, 2.13, 24.45], [0.38, 0.72, 22.97], [3.6, 2.13, 23.0], [2.75, 0.7, 21.62], [1.26, 2.13, 21.53]], "relaxed_positions_A": [[1.11, 2.23, 6.67], [1.33, 5.05, 6.67], [0.16, 0.65, 7.41], [2.28, 3.47, 7.41], [3.52, 1.95, 7.88], [3.77, 4.76, 7.88], [1.36, 3.89, 9.03], [1.08, 1.07, 9.03], [4.79, 5.14, 9.58], [2.51, 2.32, 9.59], [3.89, 3.47, 10.34], [3.41, 0.66, 10.34], [0.96, 5.1, 11.38], [1.47, 2.28, 11.38], [0.04, 3.41, 12.17], [2.39, 0.6, 12.17], [3.5, 4.67, 12.73], [3.8, 1.85, 12.73], [1.37, 1.04, 13.81], [1.07, 3.85, 13.81], [4.83, 2.29, 14.37], [2.47, 5.11, 14.37], [3.9, 0.61, 15.15], [3.4, 3.43, 15.14], [0.99, 2.23, 16.17], [1.46, 5.04, 16.18], [0.05, 0.57, 16.95], [2.42, 3.39, 16.94], [3.55, 1.87, 17.53], [3.78, 4.67, 17.53], [1.31, 3.74, 18.55], [1.14, 0.93, 18.56], [0.03, 5.03, 19.14], [2.43, 2.2, 19.16], [3.7, 3.63, 19.91], [3.55, 0.67, 19.86], [0.15, 3.6, 31.73], [3.56, 5.0, 31.68], [2.66, 3.6, 30.38], [1.03, 5.01, 30.36], [0.23, 3.6, 28.87], [3.45, 5.01, 28.87], [2.66, 3.6, 27.41], [1.02, 5.01, 27.41], [0.22, 3.6, 25.93], [3.46, 5.01, 25.95], [2.65, 3.6, 24.48], [1.02, 5.01, 24.46], [0.23, 3.6, 22.99], [3.46, 5.01, 23.0], [2.64, 3.59, 21.58], [1.1, 5.0, 21.53], [0.15, 0.78, 31.73], [3.56, 2.19, 31.68], [2.66, 0.78, 30.38], [1.03, 2.19, 30.36], [0.23, 0.78, 28.87], [3.45, 2.19, 28.87], [2.66, 0.78, 27.41], [1.02, 2.19, 27.41], [0.22, 0.78, 25.93], [3.46, 2.19, 25.95], [2.65, 0.78, 24.48], [1.02, 2.19, 24.47], [0.24, 0.78, 22.99], [3.46, 2.19, 23.02], [2.64, 0.79, 21.59], [1.15, 2.18, 21.65]], "largest_force_eV_per_A": 0.033}, "run_times": ["structure search with the learned potential PET-MAD and D3 (68 atoms): 127 s on 16 vCPUs (AMD EPYC).", "r²SCAN+rVV10 relaxation of a slab in our DFT code, 3 runs (32 to 68 atoms): 31 to 161 s each on 16 vCPUs (AMD EPYC).", "r²SCAN+rVV10 single point of a slab in our DFT code, 3 runs (32 to 68 atoms): 29 to 127 s each on 16 vCPUs (AMD EPYC, Intel Xeon)."]}